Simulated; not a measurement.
{"formula": "Cu2CoSnSe4", "space_group": "I-4", "property": "orbital make-up of the electronic states", "method": {"name": "r²SCAN, with Löwdin's projections of the states", "program": "our DFT code", "known_error": "In our tests on 61 crystals, our DFT code and VASP agreed within 0.05 eV on a centre and 1 point on a share nine times in ten, but another choice of orbitals often changes a share by 10 to 60% of itself, and typically moves a centre by 0.1 eV, or by 0.3 for an early metal's d and 0.7 for a metal's p."}, "notes": ["Our DFT code projects the states on free atoms' orbitals, made orthogonal by Löwdin's method, and our own script averages over energy, so counts and shares are approximate.", "A shell's centre is the mean energy of the middle 80% of its filled states, over all its element's atoms, and its marks are the means around their 10% and 90% points. Its count includes its share of the bonds, so a formally empty shell has one too.", "Energies are from the valence-band top, and states are counted down to −12 eV, or −17 for Sn 5s, Sn 5p and Se 4p. A shell may have gaps between its marks, so its centre is a mean and needn't be a level. Weight in a distant band can pull a mark far out, and the centre too.", "The shares of the highest filled and the lowest empty state are means over any states that are degenerate with them. Those within 0.3 eV can differ, since a flatter band nearby can outweigh that state.", "The rest of the states lies in shells that aren't named, such as most elements' outer s, or in no orbital, as between the atoms. At the lowest empty state it is so large that the named shells are a poor description. Most metals' empty p shells aren't projected on, so their neighbours' counts and shares take in part of that weight.", "These states are calculated without spin–orbit coupling, which would split Se 4p and Sn 5p.", "The remaining notes are on the crystal's structure and ground state.", "r²SCAN can choose the wrong magnetic order, or give one to a crystal that really has none."], "caution": "The crystal's structure or ground state is in some doubt; see the notes after the results.", "values": {"filled_shells": {"Cu 3d": {"electrons_per_atom": 9.8, "centre_eV": -2.0, "lower_mark_eV": -3.7, "upper_mark_eV": -0.9}, "Co 3d": {"electrons_per_atom": 7.5, "centre_eV": -2.78, "lower_mark_eV": -4.8, "upper_mark_eV": -1.0}, "Sn 5s": {"electrons_per_atom": 1.4, "centre_eV": -8.32, "lower_mark_eV": -14.3, "upper_mark_eV": -3.9}, "Sn 5p": {"electrons_per_atom": 2.0, "centre_eV": null, "lower_mark_eV": null, "upper_mark_eV": -1.5}, "Se 4p": {"electrons_per_atom": 4.7, "centre_eV": -3.76, "lower_mark_eV": -5.8, "upper_mark_eV": -0.9}}, "shares_within_0.3_eV_of_the_valence_band_top_percent": {"Se 4p": 46, "Cu 3d": 35, "Co 3d": 14, "Sn 5p": 1, "the rest": 4}, "shares_within_0.3_eV_of_the_conduction_band_bottom_percent": {"Se 4p": 33, "Co 3d": 28, "Sn 5s": 16, "Cu 3d": 6, "Sn 5p": 2, "the rest": 15}, "shares_of_the_highest_filled_state_percent": {"Se 4p": 54, "Cu 3d": 35, "Co 3d": 7, "Sn 5p": 1, "Sn 5s": 1, "the rest": 3}, "shares_of_the_lowest_empty_state_percent": {"Se 4p": 31, "Sn 5s": 20, "Cu 3d": 6, "Co 3d": 2, "the rest": 41}}, "structure": {"cell": {"a": 5.652, "c": 11.325}, "sites": [["Cu", "2a", 0, 0, 0], ["Cu", "2c", 0, 0.5, 0.25], ["Co", "2b", 0, 0, 0.5], ["Sn", "2d", 0, 0.5, 0.75], ["Se", "8g", 0.2354, 0.2633, 0.3824]], "relaxed_in": "r²SCAN", "starting_structure": "a calculated one from the Materials Project"}, "ground_state": {"method": "r²SCAN", "program": "our DFT code", "energy_above_hull_meV_per_atom": 0, "magnetic_order": "antiferromagnetic"}, "notes_on_the_results": {"notes": ["Part of Sn 5p lies far down, among the s bands, which pull its lower mark down to −13.8 eV, and can pull its centre too, which comes out at −5.60 eV, so neither is given as a value.", "The remaining notes are on the crystal's structure and ground state.", "Without a U, the gap in r²SCAN of a compound with moments on an open d shell can be several times too narrow."]}, "run_times": {"this_property": ["Our DFT code, r²SCAN single point with density of states (16 atoms, 90 k-points, 594-point k-mesh for the density of states, spin-polarised): 5.4 min on 16 vCPUs (Intel Xeon)."]}}